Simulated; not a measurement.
{"formula": "Ta2VMn", "space_group": "P4/mmm", "property": "optical response and colour of a metal", "method": {"name": "r²SCAN", "program": "dft", "known_error": "In our tests on 21 metals, its reflectance near 633 nm missed the measured one by 4 percentage points in the median, but by 19 to 28 in copper, TiN and AuAl₂, and in an earlier test by 38 in VN."}, "notes": ["The spectrum is that of independent particles, without local fields or spin–orbit coupling. The free electrons' damping isn't calculated, but taken as 0.1 eV. The transitions between bands are smeared by 0.1 eV, and their lifetimes, which would smooth peaks and dips, are left out.", "A reflectance is a flat surface's at normal incidence, and the colour is that of its mirror reflection in daylight. They and ε are means over polarisations. The film is free-standing and has that mean ε, and the sunlight is AM1.5G. The sphere is far smaller than the wavelength, and a value for a range is a mean over photon energy. The dip is the lowest clear local minimum from 390 to 750 nm, and its place is only rough.", "These are the figures of the magnetic order that is given, and can change much with that order. The plasma energy and colour can be far off if the moments are false.", "The lowest plasmon is taken as the first energy at which ε₁ rises through zero with an ε₂ under 2, or under 5 if that zero is sharp. The strongest peak of energy loss can lie far higher. Over 8 eV ε₁ often grazes zero, so the plasmon can be many eV wide, and another zero could have counted. Its energy hasn't been tested against measurement.", "The remaining notes are on the crystal's structure and ground state.", "r²SCAN can give a metal moments that are too large, or that the real one lacks, and can choose the wrong order."], "structure": {"cell": {"a": 3.077, "c": 6.344}, "sites": [["Ta", "2g", 0, 0, 0.262], ["V", "1c", 0.5, 0.5, 0], ["Mn", "1d", 0.5, 0.5, 0.5]], "relaxed_in": "r²SCAN", "starting_structure": "a calculated one from the Alexandria database"}, "values": {"unscreened_plasma_energy_of_free_electrons_eV": 4.89, "least_unscreened_plasma_energy_over_polarisations_eV": 4.49, "polarisation_of_plasmon_and_onset": "across c", "lowest_plasmon_eV": 20.98, "interband_onset_eV": null, "reflectance_percent": {"450 nm": 53, "550 nm": 52, "633 nm": 52, "650 nm": 52}, "permittivity_at_633_nm": {"ε1": 5.0, "ε2": 22}, "dip_in_reflectance": {"wavelength_nm": 620, "reflectance_percent": 52}, "interband_ε2": {"0.5 eV": 61, "0.75 eV": 47, "1 eV": 36, "1.25 eV": 28, "1.5 eV": 26, "2 eV": 22, "3 eV": 23, "5 eV": 14}, "colour_CIELAB": {"L*": 78, "a*": 0, "b*": -1, "C*": 1}, "sunlight_absorbed_by_an_opaque_piece_percent": 40, "daylight_through_a_10_nm_film_percent": 19, "width_of_hyperbolic_range_eV": 0.0, "absorption_of_a_small_sphere_in_water_um2_per_um3": {"400 to 700 nm": 10, "700 to 1350 nm": 5.0}, "mean_interband_ε2_from_800_to_2500_nm": 37}, "ground_state": {"method": "r²SCAN", "program": "dft", "energy_above_hull_meV_per_atom": 82, "magnetic_order": "antiferromagnetic"}, "notes_on_the_results": {"notes": ["The free electrons' plasma energy is 4.89 eV (5.1 across c and 4.5 along c). The plasmon is given for light polarised across c, where the crystal conducts best. That polarisation's ε₁ first rises through zero at 1.75 eV, but with an ε₂ of 20 that is too damped to count as a plasmon. The lowest zero that is sharp, or has little loss, is the plasmon at 20.98 eV.", "For light polarised across c, the ε₂ of the transitions between bands is already over 1 at 0.3 eV, the lowest energy that is looked at, so no onset is given. A clear window, in which it stays under 1 just above the plasmon, is looked for only where the plasmon lies under 5 eV.", "At 633 nm, depending on the polarisation, it reflects 50% across c and 56% along c, a contrast of 6 points.", "The absorption of a small sphere of it in water has no strong, clear peak between 0.5 and 5 eV, but rises to 39 μm² per μm³ by 5 eV. The sphere's plasmon needs ε₁ near −3.5 and a small ε₂.", "From 1.08 eV to 1.74 eV, ε₁ is negative for one polarisation and positive for another, and that is the widest of several such stretches. But to count as hyperbolic it has to be larger in size than ε₂ in both, and no such range is 0.05 eV wide. Within that stretch it comes nearest at 1.22 eV, where ε is −11 + 31i across c and 8.6 + 25i along c."]}, "run_times": {"this_property": ["r²SCAN single point with independent-particle optics (8 atoms, 1,694 k-points, 847-point k-mesh for the optics, 134 bands, k·p interpolation between the k-points, spin-polarised): 66 s on 16 vCPUs (AMD EPYC)."]}}